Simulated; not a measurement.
{"film": "amorphous In–Zn oxide (In:Zn = 2:1)", "defect": "one N in place of an O", "series": "N atoms in place of O in amorphous In–Zn oxide (In:Zn = 2:1), from site to site", "method": "Plane-wave PAW DFT in our DFT code, at the one k-point (¼, ¼, ¼) and at the film's own fixed lattice. r²SCAN found the structures, with the middle of a smooth cutoff at 330 eV in the searches and then at 540 eV. HSE06, DD-PBE0 and HISS are single points at those structures, at 510 eV. DD-PBE0 has 1/ε∞ = 0.246 of exact exchange, by the film's calculated ε∞, and HISS is a double range-separated hybrid. An even number of electrons was relaxed without spin, and then tested for a lower magnetic state in r²SCAN, but not in the hybrids. \"HSE06, relaxed\" is no single point, but has each structure converged again in HSE06. At each charge DFT relaxed starting structures about the site. Where a first round of those gave a form of the wanted sort, with an even number of electrons, a learned potential proposed more. The lowest form of that sort was taken, which needn't be the lowest in the cell. Where hops were searched, it then settled, step by step, into any lower minimum that it reaches with its charge kept, either over less than 0.2 eV or, if that minimum is no hop away, by a way no higher than its lowest hop. The film wasn't annealed about it. At −1 it's the ion N³⁻ at the chosen O's site, or within 2.5 Å of it. At 0 that N has one hole, and at +1 it's bonded to a neighbouring O, wherever the two then lie. A lone N with two holes, or one that is bonded to several O, wasn't searched. A single hole counts as trapped if two atoms have at least 0.45 of its spin in r²SCAN, by Hirshfeld's moments. r²SCAN tends to spread a hole, and to distort the film too little about it. It may find none where a hybrid would, and the hybrids' single points may bind one too weakly. That, or a missed form, would make the correlation energy U too low. A formation energy has the Fermi level at the same method's conduction edge, counts N from ½N₂ and O from ½O₂ at rest, and has Kumagai and Oba's correction for a charge's images. A level (q/q′) is the Fermi level at which those charges' lowest forms tie. Unless they say otherwise, levels are counted from the same method's conduction edge in the perfect cell, with its atoms at rest, so a positive one is in the band. The valence edge is that cell's highest filled level, and a level under it means that the holes would rather be in the band. Two charges' forms may lie at different places, and what is calculated from both then includes the energy of that move. The edges are from a 2×2×2 mesh through Γ. Electrons that spread over more than a quarter of the atoms are the band's, and give no value. Atoms' charges and spins, lengths and harmonic wavenumbers are r²SCAN's, the last with all but the defect's own atoms held. A free energy adds the ideal gases, those atoms' modes and an O₂'s spin states, less the chosen O's three modes for each O of the film that those atoms include or replace, and no other change in the film's vibrations or edges. To see whether the glass itself had relaxed, each of r²SCAN's forms was undone and relaxed, which can miss a gain. A form one hop away wasn't, and may include one. It's the end of a hop that was recorded, and others may end lower. In, Ga and Zn count as bonded to O, F or N within 2.65, 2.35 and 2.5 Å, and to Cl within 0.35 more. Two anions are bonded within 2.1 Å, or 2.3 with Cl. A metal's count of O leaves out an added O₂. Its bond to O is broken or made if it passes that length by 0.15 Å on both sides. Coordinates are in Å from the middle of the defect's anions, or from the O that has most of a lone hole, as are a form's distances to the chosen site and to other forms. The film's change leaves out any atom that is added or taken out, with its bonds.", "film's_making": "The film is modelled by 8 cubic, periodic and stoichiometric cells of 168 atoms, with no surface and no hydrogen of their own. A learned potential cooled each from a melt, at 30 K/ps from 1,900 to 700 K, at no pressure. Most compositions were cooled more slowly, but those like this one then tend to crystallise. r²SCAN relaxed the cells to zero pressure, though a cube keeps a shear stress of about 1 GPa, and aged them: it put a vacancy (neutral, and +2) or a proton at each O, or a hydride beside each metal atom, relaxed, undid that and relaxed again, and kept any form that was over 0.04 eV lower with no O–O or metal–metal bond. A wider search can still find lower ones. A sputtered or ALD film isn't made so, and its structure may differ.", "known_errors": "At 30 sites of ten such defects in three compositions, r²SCAN's search was repeated with up to twice the starts and other random shakes. Of their 55 forms, 51 kept their energy within 0.05 eV. The other four differed by 0.3 to 0.5 eV (20 to 35% of r²SCAN's mean gap), two each way, so a search can miss a lower form. In cells four times as large, relaxed again in r²SCAN at the lower cutoff and with no new search, 55 formation energies moved by 0.13 eV, and 39 levels by 0.12 (root mean squares; both about 9% of that gap). Those of charged added O, of two holes and of two trapped electrons moved by up to 0.5. At the same structures, 16 r²SCAN levels differed in VASP by 0.04 eV, and 47 formation energies by 0.08 (root mean squares; 3 and 6% of that gap). From each method's conduction edge, 27 two-electron levels of added O, and of N, F or Cl in an O's place, lay on average 0.60 eV higher in r²SCAN than in the RPA with G₀W₀'s edge, and 0.42 higher in HSE06 (20 and 14% of G₀W₀'s gap). DD-PBE0's and HISS's differed from the RPA's by 2 and 4% of it (root mean squares).", "lab_check": "No energy or level of this defect in an amorphous film was compared with a measurement, so those and their trends with composition are unchecked. In crystals, the enthalpies of making Zn₃N₂, GaN and InN from their metals' oxides and N₂, with O₂ given off, were compared with measured ones, at 298 K and with r²SCAN's harmonic modes. HSE06's were 8% too low (0.39 eV for each N; a root mean square), which misses our bar of 0.2 eV, DD-PBE0's 8%, r²SCAN's 6% and HISS's 3%. HSE06's changes between metals were off by 22% of the measured changes, within our bar of 50%. In crystalline ZnO, the (0/−1) level's depth under the conduction edge was compared with a measured optical threshold. HSE06's was 45% too shallow (0.95 eV), which misses our bar of 0.3 eV, r²SCAN's 72%, DD-PBE0's 30% and HISS's 27%, though a threshold can overstate a level's depth. There HSE06 puts most of the neutral form's hole on N, as is observed. The level's change between oxides is unchecked. HSE06's gap of amorphous InGaZnO₄ is 21% under measured ones, and DD-PBE0's and HISS's are 8 to 9% over.", "cell": {"atoms": "In48 Zn24 O96", "side_Å": 13.01, "film's_density_g/cm³": 6.48}, "site": "cell 6, site 158 (In3), an O that was chosen at random, apart from its cell's others", "that_O_in_the_perfect_film": {"its_metals_(and_how_many_O_each_has)": "In at 2.09 Å (6 O), In at 2.09 Å (5 O), In at 2.12 Å (5 O)", "Bader_charge_e": -1.28, "electron's_potential_energy_over_the_mean_at_O_eV": 0.17, "atoms_within_3.5_Å_of_it_xyz": "O 0.00 0.00 0.00; In 0.43 0.24 2.03; In 1.85 0.35 -0.91; In -1.72 -1.15 -0.46; O -1.46 -1.00 2.23; O -1.00 1.98 1.80; O 2.72 0.04 1.03; O -0.51 -2.41 -1.66; Zn 1.14 -2.82 -0.66; O 1.06 0.63 -2.88; Zn -0.37 -0.73 -3.04; O -2.15 -0.09 -2.34; O 2.53 -1.56 -1.45; O 0.88 -2.98 1.23; In -2.84 0.83 1.87"}, "cell's_gap_eV": {"r²SCAN": 0.78, "HSE06": 1.84, "DD-PBE0": 2.48, "HISS": 2.74, "HSE06, relaxed": 1.9}, "calculated_static_permittivity_in_the_correction": 14.2, "charges": [{"charge": "+1", "starting_structures": "33, of which 1 shared their charge with a band, or had no bond to hold it", "it_is": "N bonded to an O", "bonds": ["O–N at 1.464 Å"], "its_anions": [{"atom": "O", "its_metals_(and_how_many_O_each_has)": "Zn at 2.08 Å (4 O), In at 2.10 Å (6 O)", "Bader_charge_e": -0.85}, {"atom": "N", "its_metals_(and_how_many_O_each_has)": "In at 2.16 Å (4 O), In at 2.19 Å (4 O), In at 2.20 Å (4 O)", "Bader_charge_e": -0.83}], "from_the_chosen_site_Å": 2.54, "film's_change": {"furthest_move": "O by 0.98 Å", "move_over_0.5_Å": "3 O and 1 In", "bonds_broken": "4 In–O and 1 Zn–O", "bonds_made": "2 In–O and 1 Zn–O"}, "atoms_within_3.5_Å_xyz": "O -0.09 -0.51 0.52; N 0.09 0.51 -0.52; In -1.36 2.01 0.02; In 1.94 1.53 0.11; In -0.72 -0.23 -2.42; In 0.03 -2.55 0.05; Zn -1.72 -0.66 1.79; O -2.71 0.46 0.62; O -1.30 -2.23 -1.71; O 2.23 -2.06 -0.72; O 2.76 0.13 1.45; O 0.51 3.24 -0.13; O -1.60 -2.63 1.65", "its_own_atoms'_wavenumbers_cm⁻¹": [860, 567, 535, 454, 323, 264], "highest_filled_Kohn–Sham_level,_where_it's_over_the_valence_edge_and_lies_at_the_defect,_from_the_conduction_edge_eV": {"HISS": -2.56, "HSE06, relaxed": -1.67}, "formation_energy_eV": {"r²SCAN": 4.48, "HSE06": 4.36, "DD-PBE0": 4.67, "HISS": 4.86, "HSE06, relaxed": 4.38}, "of_which_the_images'_correction_in_r²SCAN_eV": 0.1, "to_add_for_a_free_energy_eV": {"against": "1 bar of N₂ and 0.2 bar of O₂", "100 °C": -0.04}}, {"charge": "0", "starting_structures": "8, of which 1 shared their charge with a band, or had no bond to hold it and 2 spread the hole over many atoms", "its_anions": [{"atom": "N", "its_metals_(and_how_many_O_each_has)": "In at 2.13 Å (4 O), In at 2.15 Å (4 O), In at 2.18 Å (4 O)", "Bader_charge_e": -1.1, "spin": 0.82}], "atoms_with_at_least_0.1_of_the_hole's_spin": [{"atom": "N", "its_metals_(and_how_many_O_each_has)": "In at 2.13 Å (4 O), In at 2.15 Å (4 O), In at 2.18 Å (4 O)", "Bader_charge_e": -1.1, "spin": 0.82, "is_the_defect's_own_atom": true}], "from_the_chosen_site_Å": 0.08, "film's_change": {"furthest_move": "O by 0.16 Å"}, "atoms_within_3.5_Å_xyz": "N 0.00 0.00 0.00; In 0.37 0.26 2.08; In 1.88 0.43 -0.95; In -1.78 -1.12 -0.59; O -1.03 2.04 1.74; O -1.48 -0.94 2.34; O -0.51 -2.38 -1.73; O 2.85 0.04 0.93; Zn 1.14 -2.74 -0.70; Zn -0.34 -0.63 -3.10; O 1.07 0.74 -2.93; O 0.87 -2.87 1.18; O -2.14 -0.01 -2.41; O 2.52 -1.49 -1.52; In -2.85 0.88 1.83", "formation_energy_eV": {"r²SCAN": 4.55, "HSE06": 4.54, "DD-PBE0": 4.55, "HISS": 4.59, "HSE06, relaxed": 4.54}}, {"charge": "−1", "starting_structures": "25", "it_is": "a nitride ion", "its_anions": [{"atom": "N", "its_metals_(and_how_many_O_each_has)": "Zn at 2.03 Å (3 O), In at 2.13 Å (4 O), In at 2.14 Å (4 O), In at 2.19 Å (4 O)", "Bader_charge_e": -1.51}], "from_the_chosen_site_Å": 0.38, "film's_change": {"furthest_move": "Zn by 1.14 Å", "move_over_0.5_Å": "2 Zn", "bonds_broken": "1 In–O and 3 Zn–O", "bonds_made": "1 Zn–O"}, "atoms_within_3.5_Å_xyz": "N 0.00 0.00 0.00; Zn -0.83 1.86 0.01; In 1.94 0.05 -0.87; In 0.47 -0.18 2.08; In -1.49 -1.49 -0.59; O -0.85 1.60 2.02; O -1.31 -1.40 2.38; O -1.96 -0.37 -2.37; O 1.29 0.56 -2.90; O 3.07 -0.39 0.92; In -2.70 0.50 1.85; O -0.36 -2.96 -1.55; O -0.47 3.08 -1.42; O -3.35 -0.72 0.07; Zn -0.25 -0.52 -3.41", "its_own_atoms'_wavenumbers_cm⁻¹": [574, 540, 465], "formation_energy_eV": {"r²SCAN": 4.75, "HSE06": 4.48, "DD-PBE0": 4.21, "HISS": 4.32, "HSE06, relaxed": 4.4}, "of_which_the_images'_correction_in_r²SCAN_eV": 0.09, "to_add_for_a_free_energy_eV": {"against": "1 bar of N₂ and 0.2 bar of O₂"}}], "between_the_charges'_forms_in_r²SCAN_Å": {"+1 and 0": 2.5, "+1 and −1": 2.6, "0 and −1": 0.4}, "levels_from_the_conduction_edge_eV": {"(+1/−1)": {"r²SCAN": 0.14, "HSE06": 0.06, "DD-PBE0": -0.23, "HISS": -0.27, "HSE06, relaxed": 0.01}, "(+1/0)": {"r²SCAN": 0.07, "HSE06": 0.18, "DD-PBE0": -0.12, "HISS": -0.27, "HSE06, relaxed": 0.16}, "(0/−1)": {"r²SCAN": 0.21, "HSE06": -0.06, "DD-PBE0": -0.34, "HISS": -0.28, "HSE06, relaxed": -0.14}}, "those_levels_over_the_valence_edge_eV": {"(+1/−1)": {"r²SCAN": 0.92, "HSE06": 1.9, "DD-PBE0": 2.26, "HISS": 2.47, "HSE06, relaxed": 1.91}, "(+1/0)": {"r²SCAN": 0.85, "HSE06": 2.02, "DD-PBE0": 2.37, "HISS": 2.48, "HSE06, relaxed": 2.06}, "(0/−1)": {"r²SCAN": 0.99, "HSE06": 1.78, "DD-PBE0": 2.15, "HISS": 2.47, "HSE06, relaxed": 1.76}}, "correlation_energy_U,_the_second_electron's_level_less_the_first's_eV": {"r²SCAN": 0.13, "HSE06": -0.24, "DD-PBE0": -0.22, "HISS": -0.01, "HSE06, relaxed": -0.3}, "stablest_of_these_charges_at_the_conduction_edge,_before_any_hop": {"r²SCAN": "+1", "HSE06": "+1", "DD-PBE0": "−1", "HISS": "−1", "HSE06, relaxed": "+1"}, "those_methods_agree_on_it": false, "formation_energy_of_this_site's_bare_vacancy,_before_any_settling_elsewhere,_by_charge_eV": {"+2": {"r²SCAN": 1.56, "HSE06": 1.54, "DD-PBE0": 2.13, "HISS": 2.52, "HSE06, relaxed": 1.57}, "0": {"r²SCAN": 2.97, "HSE06": 2.7, "DD-PBE0": 2.71, "HISS": 3.11, "HSE06, relaxed": 2.66}}, "energy_of_filling_it_from_½N₂,_with_electrons_at_the_conduction_edge_eV": {"from charge 0 to −1": {"r²SCAN": 1.79, "HSE06": 1.79, "DD-PBE0": 1.5, "HISS": 1.21, "HSE06, relaxed": 1.74}, "from charge +2 to −1": {"r²SCAN": 3.19, "HSE06": 2.94, "DD-PBE0": 2.08, "HISS": 1.79, "HSE06, relaxed": 2.83}}, "notes": ["At charge −1, the film doesn't go back once the defect is undone, but in r²SCAN stays 0.05 eV over where it began."], "note_on_the_runs": "A run of rough relaxations has up to four, with the time of all and the steps of the longest.", "run_times": ["rough r²SCAN relaxations of a search, in our DFT code, 40 runs (168 atoms): 49 to 1,132 s each on 4 vCPUs (AMD EPYC, Intel Xeon).", "relaxations with a learned potential, and not DFT, 2 runs (168 atoms): 6 to 8 s each on one shared H100.", "r²SCAN relaxation and single point, in our DFT code, 5 runs (168 atoms): 157 to 950 s each on 8 vCPUs (AMD EPYC, AMD EPYC 9755, Intel Xeon).", "single points in HSE06, DD-PBE0, HISS, with the search for lower states, in our DFT code, 3 runs (168 atoms): 41 to 95 s each on one H100.", "HSE06 relaxation and single point, in our DFT code, 3 runs (168 atoms): 23 to 48 s each on one H100.", "r²SCAN force constants by finite differences, in our DFT code, 3 runs (168 atoms): 307 to 402 s each on 8 vCPUs (AMD EPYC, AMD EPYC 9755, Intel Xeon).", "the molecule N₂ in each method, with its modes, in our DFT code (2 atoms): 221 s on 8 vCPUs (AMD EPYC 9755).", "the molecule O₂ in each method, in our DFT code (2 atoms): 246 s on 8 vCPUs (AMD EPYC).", "single points in HSE06, DD-PBE0, HISS, with the search for lower states, in our DFT code (168 atoms): 42 s on one H200.", "HSE06 relaxation and single point, in our DFT code (168 atoms): 20 s on one H200.", "single points in r²SCAN, HSE06, DD-PBE0, HISS, with the search for lower states, in our DFT code (168 atoms): 130 s on one H200.", "single points in HSE06, with the search for lower states, in our DFT code (168 atoms): 42 s on one H100."]}